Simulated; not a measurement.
{"formula": "Na7O2I3", "space_group": "I4/mmm", "property": "elastic stiffness", "method": {"name": "r²SCAN, from the stresses under strains of about 1% with the atoms relaxed, at 0 K", "program": "dft", "known_error": "In our tests of r²SCAN on semiconductors and insulators without moments, the bulk modulus was typically 6% from the measured one (167 crystals), and the shear modulus 4%, mostly too high (57)."}, "notes": ["The constants are the independent ones, in Voigt's notation, with x along a and y in the plane of a and b.", "The first three moduli are a polycrystal's, as Hill's means of Reuss's and Voigt's bounds, and they give the sound speeds and the Debye temperature. The hydrostatic bulk modulus is a single crystal's, in the limit of zero pressure. The minimum conductivity is Cahill's estimate of what vibrations alone would carry in the same solid fully disordered, at high temperature, and isn't the crystal's.", "An elastically stable crystal can still have unstable vibrations.", "The values leave out spin–orbit coupling.", "The remaining notes are on the crystal's structure and ground state.", "The gap in r²SCAN is typically 20 to 30% too narrow, by our tests."], "structure": {"cell": {"a": 4.653, "c": 25.28}, "sites": [["Na", "2a", 0, 0, 0], ["Na", "4e", 0, 0, 0.1817], ["Na", "8g", 0, 0.5, 0.0929], ["O", "4e", 0, 0, 0.0921], ["I", "2b", 0, 0, 0.5], ["I", "4e", 0, 0, 0.3115]], "relaxed_in": "r²SCAN", "starting_structure": "a calculated one, made by putting other elements into a structure from the Materials Project or the Crystallography Open Database and relaxing it with the learned potential PET-OMat"}, "values": {"bulk_modulus_GPa": 26.6, "shear_modulus_GPa": 16.9, "young_modulus_GPa": 41.9, "poisson_ratio": 0.24, "elastically_stable": true, "elastic_constants_GPa": {"C11": 53.5, "C12": 15.8, "C13": 14.1, "C33": 45.6, "C44": 14.1, "C66": 21.3}, "density_g_per_cm3": 3.48, "hydrostatic_bulk_modulus_GPa": 26.5, "bulk_modulus_bounds_GPa": [26.5, 26.7], "shear_modulus_bounds_GPa": [16.7, 17.1], "universal_anisotropy_index": 0.14, "bulk_over_shear_modulus": 1.58, "young_moduli_along_x_y_z_GPa": [46.5, 46.5, 39.9], "linear_compressibilities_along_x_y_z_per_TPa": [11.4, 11.4, 14.9], "longitudinal_sound_speed_km_per_s": 3.76, "transverse_sound_speed_km_per_s": 2.2, "mean_sound_speed_km_per_s": 2.44, "debye_temperature_K": 257, "minimum_lattice_thermal_conductivity_W_per_m_K": 0.57}, "ground_state": {"method": "r²SCAN", "program": "dft", "energy_above_hull_meV_per_atom": 0, "magnetic_order": "none"}, "run_times": {"this_property": ["r²SCAN relaxation in a fixed cell for the elastic constants, 4 runs (12 atoms, 100 k-points, 4 steps): 11 to 18 s each on 16 vCPUs (Intel Xeon), summing to 55 s.", "r²SCAN relaxation in a fixed cell for the elastic constants (12 atoms, 100 k-points, 2 steps): 27 s on 4 vCPUs (Intel Xeon).", "Together these used 16 vCPU-minutes."]}}